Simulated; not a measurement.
{"formula": "In6TeO12", "space_group": "R-3", "property": "Seebeck coefficient against doping and temperature", "of": {"carriers": "holes"}, "method": {"name": "Boltzmann equation at a constant relaxation time, on HSE06's bands with spin–orbit coupling, as our own script fitted them to its levels and r²SCAN's", "program": "The DFT code and BoltzTraP2 26.3.1"}, "notes": ["BoltzTraP2 interpolated the bands from 135 k-points that symmetry leaves distinct, and misses further points near the edges by about 2 meV.", "Each mass is that of one parabolic band with as many holes and the same conductivity or Seebeck coefficient.", "The values without an axis are for grains of all orientations side by side.", "While one sign of carrier conducts, the coefficient depends on how the relaxation time changes with energy, and not on its length. The second set of values has scattering in proportion to the density of states, which in doped crystals missed measurements by more, nearly always falling short, and sometimes had the wrong sign.", "Doping only moves the Fermi level in the static crystal's bands, which is crude at 10²¹ per cm³. Phonon drag and polarons are left out, and whether the crystal can be so doped or so heated isn't calculated.", "The remaining notes are on the crystal's structure and ground state.", "The gap of an oxide of Zn, Cd, In or tetravalent Sn in r²SCAN is often half the real one."], "caution": "Some of these results are doubtful; see the notes after them.", "structure": {"cell": {"a": 9.479, "c": 9.016}, "sites": [["In", "18f", 0.0361, 0.2507, 0.6447], ["Te", "3a", 0, 0, 0], ["O", "18f", 0.0221, 0.2207, 0.3962], ["O", "18f", 0.0272, 0.1839, 0.8842]], "relaxed_in": "r²SCAN", "starting_structure": "a calculated one from the Materials Project"}, "values": {"net_doping_per_cm3": [1e+18, 1e+19, 1e+20, 1e+21], "seebeck_coefficient_microvolt_per_K": {"300 K": [819, 621, 423, 230], "600 K": [892, 694, 496, 299], "900 K": [928, 730, 532, 333]}, "seebeck_coefficient_with_scattering_by_density_of_states_microvolt_per_K": {"300 K": [724, 526, 331, 165], "600 K": [849, 651, 453, 262], "900 K": [898, 700, 502, 305]}, "seebeck_coefficient_by_axis_microvolt_per_K": {"a": {"300 K": [820, 622, 424, 228], "600 K": [887, 689, 491, 293], "900 K": [922, 724, 526, 328]}, "c": {"300 K": [817, 619, 422, 232], "600 K": [903, 705, 506, 310], "900 K": [938, 740, 542, 343]}}, "conductivity_over_relaxation_time_1e18_per_ohm_m_s": {"300 K": [0.002, 0.02, 0.2, 1.9], "600 K": [0.0016, 0.016, 0.16, 1.6], "900 K": [0.0015, 0.015, 0.15, 1.5]}, "conductivity_over_relaxation_time_by_axis_1e18_per_ohm_m_s": {"a": {"300 K": [0.002, 0.02, 0.2, 1.9], "600 K": [0.0016, 0.016, 0.16, 1.5], "900 K": [0.0014, 0.014, 0.14, 1.4]}, "c": {"300 K": [0.0021, 0.021, 0.2, 1.8], "600 K": [0.0017, 0.017, 0.17, 1.7], "900 K": [0.0017, 0.017, 0.17, 1.6]}}, "fermi_level_below_the_valence_band_top_eV": {"300 K": [-0.18, -0.12, -0.06, 0.0], "600 K": [-0.42, -0.3, -0.18, -0.06], "900 K": [-0.68, -0.5, -0.32, -0.14]}, "conductivity_mass_in_electron_masses": {"300 K": [14, 14, 14, 15], "600 K": [17, 17, 17, 18], "900 K": [19, 19, 19, 19]}, "seebeck_mass_in_electron_masses": {"300 K": [12, 12, 12, 12], "600 K": [11, 11, 11, 11], "900 K": [9.6, 9.7, 9.6, 9.5]}, "highest_power_factor_over_relaxation_time_1e10_W_per_m_K2_s": {"300 K": 9.8, "600 K": 14, "900 K": 17}, "doping_at_that_power_factor_per_cm3": {"300 K": 1e+21, "600 K": 1e+21, "900 K": 1e+21}, "seebeck_coefficient_at_that_power_factor_microvolt_per_K": {"300 K": 230, "600 K": 299, "900 K": 333}, "gap_of_these_bands_eV": 2.87}, "ground_state": {"method": "r²SCAN", "program": "dft", "energy_above_hull_meV_per_atom": 4, "magnetic_order": "none"}, "notes_on_the_results": {"notes": ["The holes are so heavy that they may hop rather than move in bands, which the calculation assumes.", "The bands are r²SCAN's, corrected by a fit to HSE06's own levels at 36 k-points. Near the edges the fit misses a point that is left out of it by about 6 meV, on average.", "The bands have a gap of 2.87 eV, against a gap of 1.92 eV in r²SCAN with spin–orbit coupling.", "Within 0.3 eV of their top, the valence bands have maxima at Γ (one valley), at a point near k = (0, 1, 0.3) (2 valleys, 0.07 eV lower), at the zone-boundary point k = (0, 1, 0.5) (one valley, 0.15 eV lower), at a point near k = (0.02, 0, 0.92) (2 valleys, 0.19 eV lower) and further off at other points. Here k is in the reciprocal axes of the conventional cell. Valleys with a barrier of under 15 meV between them count as one.", "The highest power factor is sought among the dopings of 10¹⁷ to 10²¹ per cm³ that give the coefficient the carriers' own sign, and leave the Fermi level within 0.5 eV of the gap. At 300, 600 and 900 K it is still rising at one of those limits."], "on_the_method": {"known_error": "In our only tests with gaps over 1 eV in r²SCAN, on three oxides and TiCoSb, whose gaps reach 2.2 eV, it fell short of all 14 measured coefficients, typically by a third."}}, "run_times": {"this_property": ["r²SCAN+SOC single point with band energies, 6 runs (19 atoms, 54 k-points): from 12 s (bands at 6 k-points) to 27 s (bands at 52 k-points) on 16 vCPUs (AMD EPYC), summing to 2.1 min.", "Gaussian-process model of a hybrid's correction to the bands, 3 runs: 1 s each on 4 vCPUs (Intel Xeon), summing to 3 s.", "HSE06+SOC single point with band energies, 4 runs (19 atoms, 3×3×3 k-mesh, light settings): from 78 s to 92 s (both of those: bands at 9 k-points) on 32 vCPUs (AMD EPYC), summing to 5.5 min.", "BoltzTraP2, band interpolation and Boltzmann transport (19 atoms, 14 bands, 135 irreducible k-points): 4 s on 4 vCPUs (Intel Xeon).", "BoltzTraP2, band interpolation and search for valleys (19 atoms, 14 bands, 135 irreducible k-points): 2 s on 4 vCPUs (Intel Xeon).", "Together these used 3.5 vCPU-hours."]}}